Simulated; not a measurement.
{"material": "Ca(001) on CaWO₄(112) (scheelite structure)", "family": "metal films on ceramics with which they would react", "design": {"metal": "Ca(001)", "substrate": "CaWO4(112)"}, "interface": "Ca(001) on CaWO₄(112) (scheelite structure)", "metal_structure": "fcc", "model": "A clean film on a clean face, at 0 K. It is strained to a common cell with at least six of its atoms to a layer, and never to a smaller one or a multiple of that, even where the two lattices match, so it usually meets the face at many different sites. The work of adhesion is the work to part them, or twice the metal's surface energy if that is less. The contact angle follows from it by the Young–Dupré equation.", "method": "r²SCAN+rVV10 with PAW at 450 eV, in the DFT code. The learned potential PET-MAD searched for the face's reconstruction and the film's placing, and DFT relaxed the lowest that it found, with the ceramic's lower half held and the film's outer layers rigid. There is no dipole correction. Each material's crystal and surface energy, and an insulator's band edges, were calculated once beforehand, and aren't among this design's timed runs.", "check_against_measurements": {"summary": "This method failed its check. On 45 pairs that would react, changes in the work of adhesion were 1.3 J/m² from those of liquid drops, mostly read at second hand, where 0.45 was allowed and predicting none gives 0.94. Under half of the large changes had the right sign. The drops' works were divided by 0.78, for temperature. A real drop lies on the products of its reaction, while this film lies on the unreacted crystal. The angle was not scored, and the height and any barrier are unchecked.", "properties": {}}, "warnings": ["A barrier below about 1 eV may be no barrier at all, since r²SCAN's Fermi level stops near its own conduction edge, which lies up to 0.8 eV below HSE06's.", "There is no Hubbard U, and no spin unless the metal is a magnet, so electrons that pass to the oxide's cations are poorly described."], "caution": "Some of these results are doubtful; see the notes after them.", "work_of_adhesion_J_per_m2": 1.1, "work_to_part_J_per_m2": 1.2, "work_to_part_before_sides_relax_J_per_m2": 3.1, "work_to_part_by_PET_MAD_J_per_m2": 1.02, "given_back_as_sides_relax_J_per_m2": {"film": 0.2, "ceramic": 1.71}, "contact_angle_degrees": 0, "metal_surface_energy_J_per_m2": 0.55, "ceramic_surface_energy_mean_of_both_faces_J_per_m2": 0.85, "first_layer_above_highest_ceramic_atom_angstrom": 0.59, "first_layer_to_nearest_ceramic_atom": {"Ca–O": {"least_angstrom": 2.22, "mean_angstrom": 2.27, "film_atoms": 10, "film_atoms_near_the_least": 10, "near_means_within_angstrom": 0.35}, "Ca–Ca": {"least_angstrom": 3.25, "mean_angstrom": 3.66, "film_atoms": 10, "film_atoms_near_the_least": 4, "near_means_within_angstrom": 0.35}, "Ca–W": {"least_angstrom": 3.16, "mean_angstrom": 3.35, "film_atoms": 10, "film_atoms_near_the_least": 8, "near_means_within_angstrom": 0.35}}, "in_the_top_angstrom_of_a_cell_of_the_bare_face": "2 O", "area_angstrom2": 149.0, "film_principal_strains": [0.0295, -0.0598], "angle_as_laid_between_film_shortest_in_plane_bond_and_face_shortest_repeat_degrees": 0.0, "k_mesh": [4, 2, 1], "electron_barrier_with_HSE06_edges_eV": 0.82, "ceramic_HSE06_gap_on_its_mesh_eV": 5.69, "barrier_range_over_the_middle_atoms_eV": 1.76, "barrier_definition": "The bulk's HSE06 conduction edge, lined up on the electrostatic potential at the slab's middle atoms, less the slab's r²SCAN+rVV10 Fermi level. The range is the span of those atoms' line-ups. That span is between single sites of a thin, relaxed slab, and isn't the mean's error. In 173 test designs the innermost atoms alone moved the mean by at most about 0.25 eV.", "bulk_HSE06_and_r2SCAN_edges_seconds_on_16_CPUs": 57, "crystals": ["CaWO₄ is indexed in I41/a, with a = 5.217 Å, c = 11.261 Å, as DFT relaxed it. It started from the Crystallography Open Database's entry 9009627, which PET-MAD relaxed first."], "structure_relaxed_by_PET_MAD": {"cell_angstrom": [[-7.377, 0.0, 0.0], [0.0, -20.194, 0.0], [0.0, 0.0, 30.57]], "elements": ["O", "O", "O", "O", "O", "O", "O", "O", "O", "O", "O", "O", "Ca", "Ca", "Ca", "W", "W", "W", "Ca", "Ca", "Ca", "W", "W", "W", "O", "O", "O", "O", "O", "O", "O", "O", "O", "O", "O", "O", "O", "O", "O", "O", "O", "O", "O", "O", "O", "O", "O", "O", "Ca", "Ca", "Ca", "Ca", "Ca", "Ca", "W", "W", "W", "W", "W", "W", "O", "O", "O", "O", "O", "O", "O", "O", "O", "O", "O", "O", "O", "O", "O", "O", "O", "O", "O", "O", "O", "O", "O", "O", "Ca", "Ca", "Ca", "Ca", "Ca", "Ca", "W", "W", "W", "W", "W", "W", "O", "O", "O", "O", "O", "O", "O", "O", "O", "O", "O", "O", "Ca", "Ca", "Ca", "Ca", "Ca", "Ca", "Ca", "Ca", "Ca", "Ca", "Ca", "Ca", "Ca", "Ca", "Ca", "Ca", "Ca", "Ca", "Ca", "Ca", "Ca", "Ca", "Ca", "Ca", "Ca", "Ca", "Ca", "Ca", "Ca", "Ca", "Ca", "Ca", "Ca", "Ca", "Ca", "Ca", "Ca", "Ca", "Ca", "Ca"], "positions_angstrom": [[-1.74, -7.587, 5.5], [-1.74, -0.855, 5.5], [-1.74, -14.318, 5.5], [-1.425, -11.318, 6.403], [-1.425, -4.587, 6.403], [-1.425, -18.049, 6.403], [-7.004, -9.097, 6.609], [-7.004, -2.366, 6.609], [-7.004, -15.829, 6.609], [-5.85, -11.704, 6.784], [-5.85, -4.973, 6.784], [-5.85, -18.436, 6.784], [-3.603, -10.877, 7.294], [-3.603, -4.145, 7.294], [-3.603, -17.608, 7.294], [-7.329, -10.735, 7.193], [-7.329, -4.004, 7.193], [-7.329, -17.467, 7.193], [-5.668, -7.294, 7.32], [-5.668, -0.562, 7.32], [-5.668, -14.025, 7.32], [-1.892, -7.398, 7.193], [-1.892, -0.667, 7.193], [-1.892, -14.129, 7.193], [-3.421, -13.168, 7.413], [-3.421, -6.436, 7.413], [-3.421, -19.899, 7.413], [-2.31, -9.012, 7.883], [-2.31, -2.28, 7.883], [-2.31, -15.743, 7.883], [-0.388, -6.705, 7.971], [-0.388, -20.168, 7.971], [-0.388, -13.437, 7.971], [-5.164, -9.42, 8.538], [-5.164, -2.688, 8.538], [-5.164, -16.151, 8.538], [-0.259, -10.734, 8.974], [-0.259, -4.003, 8.974], [-0.259, -17.466, 8.974], [-5.17, -13.426, 9.501], [-5.17, -6.694, 9.501], [-5.17, -20.157, 9.501], [-3.374, -11.176, 9.596], [-3.374, -4.445, 9.596], [-3.374, -17.908, 9.596], [-2.223, -7.052, 10.017], [-2.223, -0.321, 10.017], [-2.223, -13.784, 10.017], [-1.844, -9.43, 10.288], [-1.844, -2.698, 10.288], [-1.844, -16.161, 10.288], [0.0, -12.795, 10.288], [0.0, -6.064, 10.288], [0.0, -19.527, 10.288], [-5.533, -9.43, 10.288], [-5.533, -2.698, 10.288], [-5.533, -16.161, 10.288], [-3.689, -12.795, 10.288], [-3.689, -6.064, 10.288], [-3.689, -19.527, 10.288], [-7.019, -8.495, 10.508], [-6.991, -1.713, 10.606], [-6.977, -15.16, 10.601], [-5.823, -11.03, 11.07], [-5.816, -4.329, 10.969], [-5.864, -17.768, 11.02], [-4.125, -8.772, 11.208], [-4.07, -2.075, 11.116], [-4.079, -15.546, 11.151], [-1.448, -11.331, 11.65], [-1.395, -4.754, 11.763], [-1.579, -18.171, 11.727], [-3.875, -12.732, 12.097], [-3.799, -5.924, 12.103], [-3.973, -19.489, 12.08], [-1.443, -8.321, 12.963], [-1.539, -2.058, 12.686], [-1.458, -15.516, 12.727], [-7.034, -13.144, 12.815], [-6.478, -6.778, 12.484], [-7.024, -19.953, 12.724], [-5.614, -8.943, 14.107], [-6.032, -2.352, 13.24], [-5.977, -15.74, 13.363], [-5.567, -11.25, 13.385], [-6.008, -4.696, 13.209], [-5.732, -18.122, 13.3], [-3.638, -7.917, 13.342], [-3.749, -1.536, 13.31], [-3.688, -14.897, 13.334], [-1.848, -11.662, 13.37], [-2.17, -4.84, 13.404], [-2.027, -18.352, 13.454], [-7.195, -7.947, 13.648], [-7.479, -1.323, 13.482], [-7.457, -14.728, 13.583], [-3.195, -10.573, 13.937], [-3.72, -3.858, 13.871], [-3.495, -17.369, 14.012], [-2.051, -13.332, 14.15], [-2.743, -6.117, 14.746], [-2.199, -20.034, 14.138], [-0.523, -10.973, 14.383], [-0.738, -4.335, 14.394], [-0.583, -17.697, 14.327], [-0.32, -8.209, 15.554], [-0.111, -1.195, 15.3], [-0.09, -14.744, 15.463], [-9.301, -33.839, 16.454], [-9.216, -29.936, 15.933], [-8.12, -26.236, 16.019], [-9.338, -20.748, 16.42], [-7.65, -37.182, 16.443], [-13.088, -33.904, 16.651], [-13.128, -29.214, 16.409], [-11.445, -24.921, 16.052], [-13.088, -20.978, 16.64], [-11.351, -37.467, 16.354], [-10.821, -35.471, 19.457], [-11.039, -31.434, 19.27], [-10.796, -27.358, 19.255], [-10.828, -23.225, 19.383], [-10.88, -19.253, 19.512], [-7.146, -35.481, 19.685], [-7.355, -31.511, 19.342], [-7.108, -27.439, 19.562], [-7.14, -23.465, 19.302], [-7.207, -19.266, 19.54], [-9.026, -33.446, 22.296], [-9.026, -29.407, 22.296], [-9.026, -25.368, 22.296], [-9.026, -21.329, 22.296], [-9.026, -37.485, 22.296], [-12.715, -33.446, 22.296], [-12.715, -29.407, 22.296], [-12.715, -25.368, 22.296], [-12.715, -21.329, 22.296], [-12.715, -37.485, 22.296], [-10.871, -35.465, 25.07], [-10.871, -31.426, 25.07], [-10.871, -27.388, 25.07], [-10.871, -23.349, 25.07], [-10.871, -19.31, 25.07], [-7.182, -35.465, 25.07], [-7.182, -31.426, 25.07], [-7.182, -27.388, 25.07], [-7.182, -23.349, 25.07], [-7.182, -19.31, 25.07]]}, "structure_relaxed_by_DFT": {"cell_angstrom": [[-7.377, 0.0, 0.0], [0.0, -20.194, 0.0], [0.0, 0.0, 30.57]], "elements": ["O", "O", "O", "O", "O", "O", "O", "O", "O", "O", "O", "O", "Ca", "Ca", "Ca", "W", "W", "W", "Ca", "Ca", "Ca", "W", "W", "W", "O", "O", "O", "O", "O", "O", "O", "O", "O", "O", "O", "O", "O", "O", "O", "O", "O", "O", "O", "O", "O", "O", "O", "O", "Ca", "Ca", "Ca", "Ca", "Ca", "Ca", "W", "W", "W", "W", "W", "W", "O", "O", "O", "O", "O", "O", "O", "O", "O", "O", "O", "O", "O", "O", "O", "O", "O", "O", "O", "O", "O", "O", "O", "O", "Ca", "Ca", "Ca", "Ca", "Ca", "Ca", "W", "W", "W", "W", "W", "W", "O", "O", "O", "O", "O", "O", "O", "O", "O", "O", "O", "O", "Ca", "Ca", "Ca", "Ca", "Ca", "Ca", "Ca", "Ca", "Ca", "Ca", "Ca", "Ca", "Ca", "Ca", "Ca", "Ca", "Ca", "Ca", "Ca", "Ca", "Ca", "Ca", "Ca", "Ca", "Ca", "Ca", "Ca", "Ca", "Ca", "Ca", "Ca", "Ca", "Ca", "Ca", "Ca", "Ca", "Ca", "Ca", "Ca", "Ca"], "positions_angstrom": [[-1.74, -7.587, 5.5], [-1.74, -0.855, 5.5], [-1.74, -14.318, 5.5], [-1.425, -11.318, 6.403], [-1.425, -4.587, 6.403], [-1.425, -18.049, 6.403], [-7.004, -9.097, 6.609], [-7.004, -2.366, 6.609], [-7.004, -15.829, 6.609], [-5.85, -11.704, 6.784], [-5.85, -4.973, 6.784], [-5.85, -18.436, 6.784], [-3.603, -10.877, 7.294], [-3.603, -4.145, 7.294], [-3.603, -17.608, 7.294], [-7.329, -10.735, 7.193], [-7.329, -4.004, 7.193], [-7.329, -17.467, 7.193], [-5.668, -7.294, 7.32], [-5.668, -0.562, 7.32], [-5.668, -14.025, 7.32], [-1.892, -7.398, 7.193], [-1.892, -0.667, 7.193], [-1.892, -14.129, 7.193], [-3.421, -13.168, 7.413], [-3.421, -6.436, 7.413], [-3.421, -19.899, 7.413], [-2.31, -9.012, 7.883], [-2.31, -2.28, 7.883], [-2.31, -15.743, 7.883], [-0.388, -6.705, 7.971], [-0.388, -20.168, 7.971], [-0.388, -13.437, 7.971], [-5.164, -9.42, 8.538], [-5.164, -2.688, 8.538], [-5.164, -16.151, 8.538], [-0.259, -10.734, 8.974], [-0.259, -4.003, 8.974], [-0.259, -17.466, 8.974], [-5.17, -13.426, 9.501], [-5.17, -6.694, 9.501], [-5.17, -20.157, 9.501], [-3.374, -11.176, 9.596], [-3.374, -4.445, 9.596], [-3.374, -17.908, 9.596], [-2.223, -7.052, 10.017], [-2.223, -0.321, 10.017], [-2.223, -13.784, 10.017], [-1.844, -9.43, 10.288], [-1.844, -2.698, 10.288], [-1.844, -16.161, 10.288], [0.0, -12.795, 10.288], [0.0, -6.064, 10.288], [0.0, -19.527, 10.288], [-5.533, -9.43, 10.288], [-5.533, -2.698, 10.288], [-5.533, -16.161, 10.288], [-3.689, -12.795, 10.288], [-3.689, -6.064, 10.288], [-3.689, -19.527, 10.288], [-7.028, -8.501, 10.43], [-7.001, -1.71, 10.596], [-6.983, -15.183, 10.589], [-5.789, -11.029, 11.041], [-5.792, -4.338, 10.942], [-5.853, -17.782, 11.0], [-4.134, -8.739, 11.202], [-4.07, -2.042, 11.087], [-4.108, -15.549, 11.154], [-1.389, -11.487, 11.629], [-1.469, -4.672, 11.588], [-1.518, -18.196, 11.685], [-4.002, -12.832, 12.034], [-3.78, -5.933, 12.103], [-3.956, -19.457, 12.068], [-1.339, -8.419, 12.656], [-1.56, -1.992, 12.64], [-1.742, -15.559, 12.68], [-6.851, -13.081, 12.878], [-6.432, -6.744, 12.378], [-6.99, -19.916, 12.74], [-5.493, -8.902, 13.986], [-6.012, -2.366, 13.137], [-6.308, -15.69, 13.699], [-5.099, -11.231, 13.311], [-5.805, -4.736, 13.187], [-5.864, -17.94, 13.27], [-3.448, -7.938, 13.322], [-3.76, -1.516, 13.28], [-4.023, -14.895, 13.325], [-1.34, -12.03, 13.394], [-2.096, -4.827, 13.296], [-2.131, -18.288, 13.386], [-7.136, -8.031, 13.452], [-7.452, -1.328, 13.385], [-7.979, -14.455, 13.639], [-2.847, -10.822, 13.981], [-3.643, -3.82, 13.826], [-3.634, -17.368, 13.961], [-2.437, -13.453, 14.188], [-2.64, -6.08, 14.691], [-2.355, -19.933, 14.154], [-0.193, -11.307, 14.74], [-0.568, -4.461, 14.209], [-0.893, -17.689, 14.558], [-0.386, -8.334, 15.276], [-0.242, -1.238, 15.183], [-0.519, -14.461, 15.585], [-9.952, -33.785, 16.399], [-9.233, -30.175, 15.786], [-8.008, -26.32, 15.813], [-9.555, -20.932, 16.334], [-6.856, -36.594, 15.954], [-13.967, -32.948, 16.296], [-13.226, -29.203, 16.245], [-11.241, -24.862, 16.022], [-13.326, -21.02, 16.636], [-10.546, -37.557, 16.3], [-11.973, -35.305, 19.211], [-11.65, -31.239, 19.145], [-11.82, -27.145, 19.184], [-11.644, -23.088, 19.349], [-11.735, -19.069, 19.36], [-8.275, -35.387, 19.407], [-8.003, -31.371, 19.378], [-8.155, -27.463, 19.383], [-7.992, -23.49, 19.093], [-8.063, -19.082, 19.283], [-9.941, -33.314, 22.123], [-9.941, -29.276, 22.123], [-9.941, -25.237, 22.123], [-9.941, -21.198, 22.123], [-9.941, -37.353, 22.123], [-13.63, -33.314, 22.123], [-13.63, -29.276, 22.123], [-13.63, -25.237, 22.123], [-13.63, -21.198, 22.123], [-13.63, -37.353, 22.123], [-11.786, -35.334, 24.897], [-11.786, -31.295, 24.897], [-11.786, -27.256, 24.897], [-11.786, -23.217, 24.897], [-11.786, -19.179, 24.897], [-8.097, -35.334, 24.897], [-8.097, -31.295, 24.897], [-8.097, -27.256, 24.897], [-8.097, -23.217, 24.897], [-8.097, -19.179, 24.897]]}, "work_of_adhesion_is_capped": "The calculated work to part is larger than the metal's own work of cohesion, so the work of adhesion is the latter. The work to part is the interface's, and a margin of under about 0.1 J/m² doesn't settle which would break first.", "notes_on_the_results": {"warnings": ["The first layer's atoms have moved sideways against one another by 1.4 Å in rms, so that layer has turned or rearranged under the rest of the film, and the results are for that structure. In PET-MAD this placing takes 1.02 J/m² to part, against a median of 0.96 for all 16.", "The ceramic's top, from which the height is taken, is at its highest O, and 0.51 Å above the bare face's. Of the atoms in its outer 1 Å, 8 of 9 O have risen by 0.10 to 0.72 Å. The rest have kept their heights within 0.1 Å.", "By PET-MAD's energies of known phases, these two would react, by 0.94 eV an atom. This is their contact before any new phase has grown."]}, "run_times": ["search of a film's placings with PET-MAD (148 atoms): 242 s on 16 vCPUs (AMD EPYC).", "r²SCAN+rVV10 relaxation of a slab, 6 runs (40 to 148 atoms): 36 to 3,961 s each on 16 vCPUs (AMD EPYC, Intel Xeon).", "r²SCAN+rVV10 levels of a slab (148 atoms): 311 s on 16 vCPUs (Intel Xeon)."]}